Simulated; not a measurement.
{"formula": "BaSnSi3O9", "space_group": "P-6c2", "property": "Seebeck coefficient against doping and temperature", "of": {"carriers": "holes"}, "method": {"name": "Boltzmann equation at a constant relaxation time, on HSE06's bands with spin–orbit coupling, as our own script fitted them to its levels and r²SCAN's", "program": "The DFT code and BoltzTraP2 26.3.1", "known_error": "In our only tests with gaps over 1 eV in r²SCAN, on three oxides and TiCoSb, whose gaps reach 2.2 eV, it fell short of all 14 measured coefficients, typically by a third. Our checks add no k-points between the lines that a note describes, so a value can occasionally be off by several times what they show, above all where many bands cross near an edge, as in a supercell."}, "notes": ["Each mass is that of one parabolic band with as many holes and the same conductivity or Seebeck coefficient.", "The values without an axis are for grains of all orientations side by side.", "While one sign of carrier conducts, the coefficient depends on how the relaxation time changes with energy, and not on its length. The second set of values has scattering in proportion to the density of states, which in doped crystals missed measurements by more, nearly always falling short, and sometimes had the wrong sign.", "Doping only moves the Fermi level in the static crystal's bands, which is crude at 10²¹ per cm³. Phonon drag and polarons are left out, and whether the crystal can be so doped or so heated isn't calculated.", "The remaining notes are on the crystal's structure and ground state.", "The gap in r²SCAN is typically 20 to 30% too narrow, by our tests."], "caution": "Some of these results are doubtful; see the notes after them.", "structure": {"cell": {"a": 6.753, "c": 9.888}, "sites": [["Ba", "2a", 0, 0, 0], ["Sn", "2c", "1/3", "2/3", 0], ["Si", "6k", 0.4479, 0.0503, 0.25], ["O", "6k", 0.4173, 0.2774, 0.25], ["O", "12l", 0.0873, 0.41, 0.1144]], "relaxed_in": "r²SCAN", "starting_structure": "a measured one from the Crystallography Open Database"}, "values": {"net_doping_per_cm3": [1e+18, 1e+19, 1e+20, 1e+21], "seebeck_coefficient_microvolt_per_K": {"300 K": [696, 498, 299, 107], "600 K": [755, 557, 358, 162], "900 K": [790, 591, 393, 196]}, "seebeck_coefficient_with_scattering_by_density_of_states_microvolt_per_K": {"300 K": [691, 493, 295, 103], "600 K": [739, 541, 342, 140], "900 K": [765, 567, 368, 167]}, "seebeck_coefficient_by_axis_microvolt_per_K": {"a": {"300 K": [683, 484, 286, 90], "600 K": [739, 541, 343, 147], "900 K": [782, 583, 385, 191]}, "c": {"300 K": [703, 505, 307, 116], "600 K": [762, 564, 366, 168], "900 K": [793, 595, 396, 198]}}, "conductivity_over_relaxation_time_1e18_per_ohm_m_s": {"300 K": [0.0088, 0.087, 0.87, 7.8], "600 K": [0.0073, 0.073, 0.73, 6.7], "900 K": [0.0059, 0.059, 0.59, 5.4]}, "conductivity_over_relaxation_time_by_axis_1e18_per_ohm_m_s": {"a": {"300 K": [0.0047, 0.047, 0.46, 3.8], "600 K": [0.0035, 0.035, 0.34, 3.0], "900 K": [0.0027, 0.027, 0.26, 2.4]}, "c": {"300 K": [0.017, 0.17, 1.7, 16], "600 K": [0.015, 0.15, 1.5, 14], "900 K": [0.012, 0.12, 1.2, 12]}}, "fermi_level_below_the_valence_band_top_eV": {"300 K": [-0.16, -0.1, -0.04, 0.05], "600 K": [-0.36, -0.24, -0.12, 0.02], "900 K": [-0.58, -0.4, -0.22, -0.02]}, "conductivity_mass_in_electron_masses": {"300 K": [3.2, 3.2, 3.3, 3.6], "600 K": [3.8, 3.9, 3.9, 4.2], "900 K": [4.7, 4.7, 4.8, 5.2]}, "seebeck_mass_in_electron_masses": {"300 K": [4.8, 4.8, 4.7, 3.9], "600 K": [3.8, 3.8, 3.8, 3.4], "900 K": [3.3, 3.3, 3.3, 3.1]}, "highest_power_factor_over_relaxation_time_1e10_W_per_m_K2_s": {"300 K": 11, "600 K": 18, "900 K": 21}, "doping_at_that_power_factor_per_cm3": {"300 K": 4e+20, "600 K": 8e+20, "900 K": 1e+21}, "seebeck_coefficient_at_that_power_factor_microvolt_per_K": {"300 K": 175, "600 K": 181, "900 K": 196}, "gap_of_these_bands_eV": 5.8}, "ground_state": {"method": "r²SCAN", "program": "dft", "energy_above_hull_meV_per_atom": 0, "magnetic_order": "none"}, "notes_on_the_results": {"notes": ["The bands are r²SCAN's, corrected by a fit to HSE06's own levels at 36 k-points. Near the edges the fit misses a point that is left out of it by about 2 meV, on average.", "The bands have a gap of 5.80 eV, against a gap of 4.66 eV in r²SCAN with spin–orbit coupling.", "Within 0.3 eV of their top, the valence bands have maxima at M (one valley), at K (2 valleys, with one spin, 0.14 eV lower), at K (2 valleys, with one spin, 0.16 eV lower), at H (one valley, with one spin, 0.20 eV lower) and further off at other points. Valleys with a barrier of under 15 meV between them count as one. Where the coupling parts the spins, a valley that is named for a point may lie beside it. Where two bands cross, the interpolation can make the crossing look like a valley.", "The sums count the calculated bands' states within 1.2 eV of the band edges, with BoltzTraP2's limit on the Fermi function's argument (fd._FD_XMAX) set to 60. For the second set, our script finds the mean squared velocity at each energy in bins of 0.005 meV, on up to eight randomly shifted k-meshes.", "BoltzTraP2 interpolated the bands from 180 k-points that symmetry leaves distinct, and misses further points near the edges by about 1 meV. The crystal's lattice planes lie up to 9.9 Å apart, so each k-point near a band edge was put on a line of 16 across the zone, at right angles to those planes. As a check, the sums were repeated with lines of half as many, and with a Fourier series that is smoother from one line to the next, each time with other random shifts. That changes the given tables of Seebeck coefficients and conductivities by 4% or less, with a coefficient's size taken as at least 86 μV/K and at most 500.", "The highest power factor is sought among the dopings of 10¹⁷ to 10²¹ per cm³ that give the coefficient the carriers' own sign, and leave the Fermi level within 0.5 eV of the gap. At 900 K it is still rising at one of those limits."]}, "run_times": {"this_property": ["r²SCAN+SOC single point with band energies, 8 runs (28 atoms, 48 k-points): from 27 s (bands at 3 k-points) to 2.6 min (bands at 55 k-points) on 16 vCPUs, summing to 11 min.", "Gaussian-process model of a hybrid's correction to the bands, 3 runs: 1 to 2 s each on 4 vCPUs (Intel Xeon), summing to 4 s.", "HSE06+SOC single point with band energies, 5 runs (28 atoms, 18 k-points, bands at 6 k-points, light settings): 3.6 to 3.8 min each on 32 vCPUs (AMD EPYC), summing to 19 min.", "BoltzTraP2, band interpolation and Boltzmann transport, 3 runs (28 atoms, 28 bands): from 33 s (180 irreducible k-points) to 39 s (108 irreducible k-points) on 4 vCPUs (AMD EPYC), summing to 1.8 min.", "BoltzTraP2, band interpolation and search for valleys (28 atoms, 28 bands, 77 irreducible k-points): 3 s on 4 vCPUs (AMD EPYC).", "Together these used 13 vCPU-hours."]}}